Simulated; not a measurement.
{"formula": "CdS", "space_group": "F-43m", "property": "a dopant's or impurity's charge states, levels and formation energy", "of": {"defect": "Ag on Cd's site"}, "series": ["Guests on Cd's site in CdS (F-43m)", "Ag on Cd's site in different crystals"], "results": {"r²SCAN": {"method": {"name": "r²SCAN supercell at one k-point, searched from several starting structures in PBEsol, corrected for its size, and set against HSE06's band edges, with the energies of the states that are stable or nearly so from a larger supercell of 128 atoms", "program": "VASP 6.6.1 for the supercells and the alignment of the band edges, and our DFT code for the host's permittivities, gap in HSE06 and competing phases, with our own scripts for the search, the relaxations and the size correction", "known_error": "As it's run here, against 33 measured levels of 4d and 5d metals on a site (21 in Si or Ge), this method was 0.18 eV off on average, or 14% of the gap (35% at worst), and mostly too high, where guessing mid-gap is 26% off. Any that it didn't find in the gap (5) count as at its edge. That passed our mark. As it's run here, 23 levels of single acceptors were 0.20 eV from measured ones on average, or 48% of their mean depth, and mostly too deep. It gave no value for 1 more, which may be the harder ones. The tests of the method as it's run here weren't blind: the calculation, and our rules for which values count, were refined after results on those cases had been seen, though nothing was fitted to them. With earlier builds and no larger supercell, a blind test missed our pass mark on 15 acceptors, whose depths were 0.20 eV from measured ones on average (75% of the mean depth), and mostly too large. Localised holes have come out as much as 0.8 eV too deep, which for Zn in Ga₂O₃ was 108% of the measured depth. Formation energies were checked only for 8 interstitial 3d metals in Si, and were 0.43 eV (16%) from measured ones on average, and mostly too low.", "formation_energies": "They are VASP's, all raised by 0.03 eV, which is our DFT code's difference from it on single points at a charge of −1, each with its own elements. That is because VASP's PAW files here are lighter."}, "values": {"host_band_gap_in_HSE06_eV": 2.11, "stable_charges": [0, -1], "further_charges_may_be_stable": true, "transition_levels": [{"charges": "0/-1", "rests_on": "the carrier's orbital in the distorted cell without it, which avoids self-interaction", "below_conduction_band_eV": 1.2, "kind": "hole localised at the defect"}], "formation_energy_with_fermi_level_at_valence_band_top_eV": {"+2": 1.25, "+1": 1.05, "0": 0.88, "-1": 1.78}, "formation_energy_with_fermi_level_in_mid_gap_eV": 0.73, "growth_for_these_energies": {"favours_the_defect": "most", "chemical_potentials_from_elements_at_0_K_eV": {"Ag": -0.17, "Cd": -1.58}, "in_equilibrium_with": ["solid AgS₂ (structure by analogy)", "solid Ag₂S from the Materials Project"]}, "unpaired_electrons": {"0": 1, "-1": 0}}, "bader_charges": {"method": "Bader's partition of r²SCAN's density in our DFT code, on VASP's structures and spins, in units of e. They are usually much smaller than formal charges.", "by_the_cell's_charge": {"−1": {"guest": 0.41, "atom_that_it_replaces": 0.94, "nearest_neighbours": [{"element": "S", "count": 4, "in_the_perfect_crystal": -0.94}]}}}, "second_code": {"method": "Our DFT code repeated the stable states in r²SCAN as single points on VASP's structures and spins, with its own PAW files and its own energies of the elements. It then searched each for a lower electronic state, with the spin free and the atoms held. The structures, the band edges, any change in a larger supercell and any hydrogen-like estimate are taken from the first calculation, so those aren't checked. For a localised carrier only the closed shell at its structure was repeated, since its energy is taken from that.", "levels_above_valence_band": {"(0/−1)": {"dft_eV": 0.9, "difference_as_percent_of_the_gap": -0.7}}, "formation_energy_from_the_elements_in_mid_gap": {"VASP_eV": 2.11, "dft_eV": 2.14, "difference_as_percent": 1.6}, "search_by_charge": {"−1": "It found no state more than 0.05 eV lower."}}}, "HSE06": {"method": {"name": "HSE06 supercell at one k-point, with the atoms relaxed from where r²SCAN left them after a search in PBEsol, and corrected for its size, with r²SCAN's changes of energy in a larger supercell of 128 atoms", "program": "Our DFT code, after the semilocal runs in VASP 6.6.1, with our own scripts for the search, the relaxations and the size correction", "known_error": "As it's run here, against 33 measured levels of 4d and 5d metals on a site (21 in Si or Ge), this method was 0.12 eV off on average, or 10% of the gap (32% at worst), and mostly too high, where guessing mid-gap is 26% off. Any that it didn't find in the gap (6) count as at its edge. That passed our mark. As it's run here, 22 levels of single acceptors were 0.12 eV from measured ones on average, or 29% of their mean depth. It gave no value for 2 more, which may be the harder ones. The tests of the method as it's run here weren't blind: the calculation, and our rules for which values count, were refined after results on those cases had been seen, though nothing was fitted to them. It usually binds a localised hole less deeply than the study in r²SCAN does."}, "values": {"host_band_gap_eV": 2.11, "stable_charges": [0, -1], "further_charges_may_be_stable": true, "transition_levels": [{"charges": "0/-1", "above_valence_band_eV": 0.56, "below_conduction_band_eV": 1.55}], "capture_of_a_carrier": {"charge_before": 0, "captures": "electron", "zero_phonon_line_eV": 1.55, "relaxation_energy_eV": 0.25, "mean_phonon_energy_meV": 28, "huang_rhys_factor": 8.9, "classical_barrier_to_nonradiative_capture_eV": 1.72, "emission_peak_if_radiative_eV": 1.3, "emission_width_at_300_K_eV": 0.28}}}, "DD-RSH-CAM": {"method": {"name": "DD-RSH-CAM supercell at one k-point, with the atoms relaxed from where r²SCAN left them after a search in PBEsol, and corrected for its size, with r²SCAN's changes of energy in a larger supercell of 128 atoms", "program": "Our DFT code, after the semilocal runs in VASP 6.6.1, with our own scripts for the search, the relaxations and the size correction", "known_error": "As it's run here, against 31 measured levels of 4d and 5d metals on a site (21 in Si or Ge), this method was 0.17 eV off on average, or 13% of the gap (32% at worst), and mostly too high, where guessing mid-gap is 25% off. Any that it didn't find in the gap (6) count as at its edge. That passed our mark. It gave no value for 2 more. As it's run here, 20 levels of single acceptors were 0.53 eV from measured ones on average, or 122% of their mean depth, and mostly too deep. We count that as a miss. It gave no value for 4 more, which may be the harder ones. The tests of the method as it's run here weren't blind: the calculation, and our rules for which values count, were refined after results on those cases had been seen, though nothing was fitted to them. Localised holes have come out over 1 eV too deep, which for Li in MgO is over 150% of the measured depth."}, "values": {"host_band_gap_eV": 2.68, "stable_charges": [1, 0, -1], "further_charges_may_be_stable": true, "transition_levels": [{"charges": "+1/0", "above_valence_band_eV": 0.61, "below_conduction_band_eV": 2.07}, {"charges": "0/-1", "above_valence_band_eV": 0.78, "below_conduction_band_eV": 1.9}], "capture_of_a_carrier": {"charge_before": 0, "captures": "electron", "zero_phonon_line_eV": 1.9, "relaxation_energy_eV": 0.28, "mean_phonon_energy_meV": 28, "huang_rhys_factor": 10.1, "classical_barrier_to_nonradiative_capture_eV": 2.34, "emission_peak_if_radiative_eV": 1.62, "emission_width_at_300_K_eV": 0.3}}}}, "formation_energy_from_the_elements_in_mid_gap": {"about": "The guest comes from its element at 0 K, and any atom that it replaces returns to its own, so no compound limits their chemical potentials. The Fermi level is in the middle of HSE06's gap, and each method has its own lowest charge there. The elements have r²SCAN's structures and magnetic orders in each method, but for weak moments and moves worth under 0.05 eV, and any change that r²SCAN found in a larger supercell is added in each. Unless it's noted otherwise, the r²SCAN and rev-vdW-DF2 values are VASP's, shifted by our DFT code's difference from it on single points in r²SCAN. The HSE06 value comes from the same code and supercells as its levels, with no dispersion forces. The rev-vdW-DF2 value comes from single points in VASP on r²SCAN's structures and spins, at each charge within 0.5 eV of the lowest in r²SCAN. HSE06's and rev-vdW-DF2's formation energies haven't been checked against measurements.", "r²SCAN": {"program": "VASP, shifted towards our DFT code", "charge": -1, "energy_eV": 2.14}, "HSE06": {"program": "our DFT code", "charge": -1, "energy_eV": 2.03, "by_charge_with_fermi_level_at_valence_band_top_eV": {"0": 2.53, "−1": 3.08}}, "rev-vdW-DF2": {"program": "VASP, shifted towards our DFT code", "charge": -1, "energy_eV": 1.93}, "agreement": {"on_the_sign": "they agree", "spread_eV": 0.21, "spread_as_percent_of_the_mean_size": 10}}, "explaining_quantities": {"about": "These are for the first supercell, and the charges that came out stable, except those whose energy is only an estimate. Each functional relaxes from the last one's structure, and stops once it's predicted to gain under 8 meV more (16 in r²SCAN, after its first step), so distances may be a few hundredths of an Å off its own minimum, or still the last one's. One k-point can split bonds that should be equal, by as much as 6% for a soft centre in a narrow gap, and so a splitting of that size doesn't show a real distortion. A guest's move off its site may be false too. Orbitals are Kohn–Sham ones at the supercell's one k-point, which misses the band edges, and count from that functional's own valence-band top with no correction for the cell's charge, so they aren't transition levels. The nearest atoms needn't all be bonded.", "host_band_edges_on_r²SCAN's_structure_with_the_mean_potentials_aligned": {"r²SCAN": {"valence_band_top_eV": 0.0, "conduction_band_bottom_eV": 1.53}, "HSE06": {"valence_band_top_eV": -0.39, "conduction_band_bottom_eV": 1.72}}, "host_static_permittivity_in_r²SCAN_principal_values": [9.1, 9.1, 9.1], "r²SCAN": {"moments_and_shares": "within VASP's atomic spheres", "nearest_atoms_of_the_replaced_atom_Å": {"S": [2.54, 2.54, 2.55, 2.55]}, "by_charge": {"0": {"nearest_atoms_Å": {"S": [2.49, 2.49, 2.54, 2.54]}, "guest_off_its_site_Å": 0.04, "largest_move_of_a_host_atom_Å": 0.09, "percent_of_the_trapped_carrier_on_the_guest": 40}, "-1": {"nearest_atoms_Å": {"S": [2.52, 2.53, 2.56, 2.56]}, "guest_off_its_site_Å": 0.02, "largest_move_of_a_host_atom_Å": 0.05, "the_cell's_moment_μB": 0, "highest_filled_orbital": {"eV": 0.42, "percent_on_the_guest": 35}, "lowest_empty_orbital": {"eV": 2.48, "percent_on_the_guest": 1}}}}, "HSE06": {"moments_and_shares": "Hirshfeld's and Voronoi's, in our DFT code", "nearest_atoms_of_the_replaced_atom_Å": {"S": [2.54, 2.54, 2.55, 2.55]}, "by_charge": {"+1": {"is_settled": false, "nearest_atoms_Å": {"S": [2.41, 2.41, 2.74, 2.85]}, "guest_off_its_site_Å": 0.9, "largest_move_of_a_host_atom_Å": 1.08, "the_cell's_moment_μB": 0, "highest_filled_orbital": {"eV": 0.08, "percent_on_the_guest": 14}, "lowest_empty_orbital": {"eV": 2.62, "percent_on_the_guest": 1}}, "0": {"nearest_atoms_Å": {"S": [2.5, 2.5, 2.55, 2.55]}, "guest_off_its_site_Å": 0.02, "largest_move_of_a_host_atom_Å": 0.08, "the_cell's_moment_μB": 1, "moment_on_the_guest_μB": 0.22, "highest_filled_orbital": {"eV": -0.06, "percent_on_the_guest": 3}, "lowest_empty_orbital": {"eV": 0.63, "percent_on_the_guest": 22}}, "-1": {"nearest_atoms_Å": {"S": [2.54, 2.55, 2.58, 2.58]}, "guest_off_its_site_Å": 0.02, "largest_move_of_a_host_atom_Å": 0.04, "the_cell's_moment_μB": 0, "highest_filled_orbital": {"eV": 0.3, "percent_on_the_guest": 18}, "lowest_empty_orbital": {"eV": 3.09, "percent_on_the_guest": 1}}}}, "DD-RSH-CAM": {"moments_and_shares": "Hirshfeld's and Voronoi's, in our DFT code", "nearest_atoms_of_the_replaced_atom_Å": {"S": [2.54, 2.54, 2.55, 2.55]}, "by_charge": {"+2": {"is_settled": false, "nearest_atoms_Å": {"S": [2.44, 2.44, 2.64, 2.69]}, "guest_off_its_site_Å": 0.59, "largest_move_of_a_host_atom_Å": 1.19, "the_cell's_moment_μB": 1, "moment_on_the_guest_μB": 0.1, "highest_filled_orbital": {"eV": -0.04, "percent_on_the_guest": 6}, "lowest_empty_orbital": {"eV": 1.45, "percent_on_the_guest": 11}}, "+1": {"nearest_atoms_Å": {"S": [2.43, 2.43, 2.74, 2.85]}, "guest_off_its_site_Å": 0.9, "largest_move_of_a_host_atom_Å": 1.08, "the_cell's_moment_μB": 0, "highest_filled_orbital": {"eV": 0.05, "percent_on_the_guest": 10}, "lowest_empty_orbital": {"eV": 3.18, "percent_on_the_guest": 1}}, "0": {"nearest_atoms_Å": {"S": [2.51, 2.51, 2.56, 2.56]}, "guest_off_its_site_Å": 0.02, "largest_move_of_a_host_atom_Å": 0.08, "the_cell's_moment_μB": 1, "moment_on_the_guest_μB": 0.2, "highest_filled_orbital": {"eV": -0.07, "percent_on_the_guest": 11}, "lowest_empty_orbital": {"eV": 1.17, "percent_on_the_guest": 21}}, "-1": {"nearest_atoms_Å": {"S": [2.55, 2.56, 2.59, 2.59]}, "guest_off_its_site_Å": 0.02, "largest_move_of_a_host_atom_Å": 0.04, "the_cell's_moment_μB": 0, "highest_filled_orbital": {"eV": 0.25, "percent_on_the_guest": 13}, "lowest_empty_orbital": {"eV": 3.71, "percent_on_the_guest": 1}}}}}, "structure": {"host": {"relaxed_in": "r²SCAN", "relaxed_by": "our DFT code", "cell": {"a": 5.878}, "sites": [["Cd", "4a", 0, 0, 0], ["S", "4c", 0.25, 0.25, 0.25]], "starting_structure": "a measured one from the Crystallography Open Database"}, "defect_in_r²SCAN": {"supercell_vectors_Å": [[-8.816, 0.0, 8.816], [0.0, 8.816, 8.816], [-8.816, 8.816, 0.0]], "the_16_nearest_atoms_from_the_guest_by_charge_Å": {"0": [["S", 1.41, -1.48, -1.42], ["S", -1.42, -1.48, 1.42], ["S", 1.45, 1.5, 1.46], ["S", -1.45, 1.5, -1.46], ["Cd", -2.9, 0.03, 2.89], ["Cd", 2.89, 0.04, -2.9], ["Cd", 2.92, 0.07, 2.92], ["Cd", 2.93, -2.91, 0.03], ["Cd", -2.92, 0.07, -2.92], ["Cd", -2.94, -2.92, -0.03], ["Cd", -0.04, -2.92, -2.94], ["Cd", 0.03, -2.92, 2.94], ["Cd", -2.92, 2.98, -0.03], ["Cd", 2.92, 2.98, 0.02], ["Cd", 0.02, 2.98, 2.92], ["Cd", -0.03, 2.98, -2.93]], "-1": [["S", -1.46, 1.43, -1.46], ["S", 1.48, 1.43, 1.48], ["S", 1.48, -1.5, -1.46], ["S", -1.46, -1.5, 1.48], ["Cd", -2.91, 2.89, -0.02], ["Cd", -0.02, 2.89, -2.91], ["Cd", 0.03, 2.88, 2.92], ["Cd", 2.92, 2.88, 0.03], ["Cd", -2.91, -0.01, -2.91], ["Cd", 2.92, -0.05, -2.91], ["Cd", -2.91, -0.05, 2.92], ["Cd", 0.03, -2.94, -2.91], ["Cd", 2.93, 0.0, 2.93], ["Cd", -2.92, -2.94, 0.04], ["Cd", 2.92, -2.94, -0.02], ["Cd", -0.02, -2.94, 2.92]]}}}, "notes": {"on all the methods": ["Charges from +3 to −3 were calculated, in a supercell of 54 atoms whose images lie 12.5 Å apart. There, at one mean-value k-point, away from Γ, VASP relaxed 63 defect structures with PBEsol, and then, with r²SCAN, the best at each charge that the defect held. A relaxation stops, often at its first step in the second functional, once it is predicted to gain under 4 meV more in the first or 8 meV in the second (16 after its first step), and that gain is counted. One that runs out of steps may have up to 50 meV left. The size correction (after Kumagai and Oba) uses a static permittivity of 9.1. Of the structures in PBEsol, 32 began from random distortions, at charges of +2, +1, 0 and −1, and twelve of these came to no usable end. Where PBEsol left other forms near the best there, the lowest few were relaxed in r²SCAN too. Last, five in PBEsol began from the best structure of a nearby charge. That stage found no clearly lower state that is counted.", "Only the nearest neighbours are listed, so longer bonds may be left out.", "Every value leaves out spin–orbit coupling, which in r²SCAN narrows the host's gap by 0.02 eV (1%).", "The host was relaxed with its symmetry kept. On a coarser k-mesh that both codes took, VASP's gap with the supercell's PAW files differs from our DFT code's in HSE06 by −0.006 eV (−0.3%), and in DD-RSH-CAM by +0.008 eV (+0.3%).", "DD-RSH-CAM's share of exact exchange comes from the electronic permittivity in r²SCAN, and wasn't made self-consistent. Fitted to the screening in the random-phase approximation on r²SCAN's bands, its inverse range is 1.23 Å⁻¹.", "The search can still miss a lower structure. In 91 settled defects of a random sample, twelve further random starting structures at each charge that they held lowered the least energy at some Fermi level by over 0.1 eV in 11, in r²SCAN's first supercell. The median of those falls was 0.4 eV (17% of the gap), and the largest 1.9 eV. Counting unstable charges too, 27 of 424 states fell by over 0.1 eV. This record's values include no such further random structures.", "To scale any error here, 0.1 eV is 4.7% of this crystal's gap in HSE06. The tests and other runs of ours that the methods' notes cite mostly used earlier builds of the programs."], "on r²SCAN": ["Aligned by the mean electrostatic potential, HSE06's valence-band top lies 0.39 eV below r²SCAN's, and its conduction-band bottom 0.19 eV above r²SCAN's, whose gap is 1.53 eV with the supercell's settings. Unless it is said below, a deep level stays put while those edges move, so its depth changes by that edge's shift.", "With r²SCAN, VASP also relaxed the states that are stable or nearly so in a larger supercell, of 128 atoms whose images lie 16.6 Å apart, and corrected them likewise. That changed their energies by +0.02 eV at +1, +0.06 eV at 0, +0.05 eV at 0 with the hole trapped and −0.01 eV at −1. The results include those changes, while the structures and the relaxation that follows a capture are the first cell's. Any other charge takes the change of the nearest one that was repeated without a trapped carrier. Counting from the valence-band top, the first cell alone gave (0/−1) at 0.96 eV.", "At the level (0/−1) the hole is localised on and around one Ag (one with 4 S neighbours). Its energy is taken from the orbital that it empties, in the distorted cell with that orbital filled, since r²SCAN would spread it out, and moves with the valence-band top from r²SCAN to HSE06. It isn't known whether the defect can turn positive, since no starting structure put a second hole into the first one's distortion.", "At a charge of −1, it has 4 S at 2.52 to 2.56 Å, where Cd had 4 S at 2.55 Å. At a charge of 0 the defect has the localised hole. 40% of its orbital is on one Ag, with 34% in all on two S nearby. The Ag's 4 bonds to S, of 2.52 to 2.56 Å, change by between −0.08 and +0.03 Å.", "The following capture's numbers are only for information, and aren't settled, since the carrier is loosely trapped, and in an earlier test in GaN such a one's emission came out 0.8 eV too low, or 23% of its gap. At a charge of 0 the defect can capture an electron from the conduction-band bottom, which frees 1.20 eV. The atoms then move, by 2.4 amu^½ Å in mass-weighted distance, and give 0.25 eV to phonons, so the emission peaks at 0.95 eV. Of that relaxation, 0.12 eV is the correction for the cell's size, mostly for the ions' polarisation beyond it. The motion and its forces are only those within the cell. By the forces that set off that motion, the phonons' mean energy is 28 meV, and so the Huang–Rhys factor is 8.9. That makes the band 0.20 eV wide at half its height in the cold, and 0.28 eV at 300 K. The two states' parabolas cross 0.91 eV up, which is the classical barrier to capture without light. Any error in HSE06's gap passes into these energies.", "Where Ag has a partly filled d or f shell, its levels are less sure, since r²SCAN misplaces such a shell.", "With the Fermi level at the valence-band top, the formation energy is 1.88 eV at a charge of +3. By these runs that charge is never stable, and in a larger cell the defect may not keep it.", "With the Fermi level less than 0.32 eV below the conduction-band bottom its energy is below zero, so it would form until it had pushed the Fermi level back.", "At a charge of +1, where it isn't stable, the last carriers may be the band's own, which only so small a cell holds near the defect. In GaN, two holes that spread as far over their neighbours as this one still came out about 0.2 eV too deep, or 6% of its gap, in the larger supercell.", "The chemical potentials rest on energies at 0 K in r²SCAN, by our DFT code, of the elements, the host and any competing phases, each relaxed within its symmetry and searched for lower magnetic states in small cells. Those phases were picked from lists of known and predicted crystals by earlier calculations and learned potentials' estimates, so one may have been missed. Unmeasured cells that seem to be only the host with a little of the guest weren't counted.", "The potentials depend on a compound of which our lists have no measured structure. If it isn't really so stable, the defect would usually cost less."], "on HSE06": ["Our DFT code then relaxed the perfect cell and seven of the defect's structures in HSE06, on the same lattice. The perfect cell's atoms hardly moved. The valence-band top is the perfect cell's highest level, moved by HSE06's step from its k-point to the true top, and the gap of 2.1 eV is HSE06's by our DFT code.", "A charge of +1 isn't counted, since its last carriers may belong to the host, and stay near the defect only in so small a cell. But it may be a real state of the defect.", "At each structure's end our DFT code searched for a lower electronic state, with the net spin free. The atoms were held in that search, so it can miss a state that is lower only once they have moved. For the states that count it found none more than 0.03 eV lower.", "With r²SCAN, VASP also relaxed the states that are stable or nearly so in a larger supercell, of 128 atoms whose images lie 16.6 Å apart, and corrected them likewise. That changed their energies by +0.02 eV at +1, +0.05 eV at 0 and −0.01 eV at −1. HSE06 wasn't run in that cell, and its energies at those charges are given the same changes. Any other charge takes the change of the nearest one that was repeated without a trapped carrier. Where its own hole is spread and not trapped, that state takes the change of the one without it.", "As the Fermi level rises through the gap, the defect's charge seems to go from +1 to 0, then −1. (+1/0) isn't settled, and came out 0.15 eV above the valence-band top and 1.96 eV below the conduction-band bottom. (0/−1) lies 0.56 eV above the valence-band top and 1.55 eV below the conduction-band bottom.", "Counting from the valence-band top, the study from r²SCAN's energies, in the same gap, has (0/−1) at 0.91 eV. That study's energy at a charge of 0 isn't plain r²SCAN's, whose self-interaction tends to spread a carrier. The trapped hole's energy is taken from its orbital, as calculated in the same structure without that carrier.", "At a charge of −1, it has 4 S at 2.54 to 2.58 Å, where Cd had 4 S at 2.55 Å. At a charge of 0, with one unpaired electron and 68% of the atoms' spin on two S and one Ag, it has 4 S at 2.50 to 2.55 Å, where Cd had 4 S at 2.55 Å. At a charge of +1, it has 4 S at 2.41 to 2.85 Å, where Cd had 4 S at 2.55 Å, and lies 0.9 Å off the site, and 2 S atoms have moved 1.0 to 1.1 Å off their sites, and two S have formed a bond of 2.11 Å.", "The defect's own relaxation in HSE06 gained 0.03 eV at +3, 0.06 eV at +2, 0.01 eV at +1, 0.00 eV at 0 and 0.00 eV at −1. With self-interaction taken out, the study in r²SCAN traps a hole 0.91 eV from the valence-band top, at a charge of 0. Methods can differ by half an eV or more on such a carrier, even on one structure.", "At a charge of 0 the defect can capture an electron from the conduction-band bottom, which frees 1.55 eV. The atoms then move, by 2.3 amu^½ Å in mass-weighted distance, and give 0.25 eV to phonons, so the emission peaks at 1.30 eV. Of that relaxation, 0.11 eV is the correction for the cell's size, mostly for the ions' polarisation beyond it. The motion and its forces are only those within the cell. By the forces that set off that motion, the phonons' mean energy is 28 meV, and so the Huang–Rhys factor is 8.9. That makes the band 0.20 eV wide at half its height in the cold, and 0.28 eV at 300 K. The two states' parabolas cross 1.7 eV up, which is the classical barrier to capture without light. Any error in HSE06's gap passes into these energies. Stiff modes rule the phonons' mean energy, so the Huang–Rhys factor is a lower bound. This isn't the light of a transition within Ag's own d or f shells, which wasn't calculated. This hybrid's light, as it's calculated here, wasn't checked against measurement.", "Where Ag has a partly filled d or f shell, its levels are less sure, since its starting structures and spins come from semilocal functionals, and a hybrid too can misplace such a shell.", "No starting structure put a second hole into the first one's distortion, so a state with two may lie lower than any here, which would deepen its level or add one."], "on DD-RSH-CAM": ["Our DFT code then relaxed the perfect cell and seven of the defect's structures in DD-RSH-CAM, on the same lattice. The perfect cell's atoms hardly moved. The valence-band top is the perfect cell's highest level, moved by DD-RSH-CAM's step from its k-point to the true top, and the gap of 2.7 eV is DD-RSH-CAM's by our DFT code. DD-RSH-CAM's share of exact exchange falls from 100% at short range to 18% at long range, which is the inverse of the crystal's electronic permittivity, and is half way between at 0.4 Å.", "A charge of +2 isn't counted, since its last carriers may belong to the host, and stay near the defect only in so small a cell. But it may be a real state of the defect.", "The study in r²SCAN doesn't give +1 as a stable charge. In the hybrid, our test of the orbitals doesn't show the last carriers there to be the band's own. They may still lie largely on the host's atoms, so that charge is less sure.", "At each structure's end our DFT code searched for a lower electronic state, with the net spin free. The atoms were held in that search, so it can miss a state that is lower only once they have moved. For the states that count it found none more than 0.03 eV lower.", "With r²SCAN, VASP also relaxed the states that are stable or nearly so in a larger supercell, of 128 atoms whose images lie 16.6 Å apart, and corrected them likewise. That changed their energies by +0.02 eV at +1, +0.05 eV at 0 and −0.01 eV at −1. DD-RSH-CAM wasn't run in that cell, and its energies at those charges are given the same changes. Any other charge takes the change of the nearest one that was repeated without a trapped carrier. Where its own hole is spread and not trapped, that state takes the change of the one without it.", "As the Fermi level rises through the gap, the defect's charge seems to go from +2 to +1, then 0, then −1. (+2/+1) isn't settled, and came out 0.19 eV above the valence-band top and 2.49 eV below the conduction-band bottom. (+1/0) lies 0.61 eV above the valence-band top and 2.07 eV below the conduction-band bottom. (0/−1) lies 0.78 eV above the valence-band top and 1.90 eV below the conduction-band bottom.", "Counting from the valence-band top, the study from r²SCAN's energies, in HSE06's gap of 2.1 eV, has (0/−1) at 0.91 eV. That puts (0/−1) 1.20 eV below HSE06's conduction-band bottom. That study's energy at a charge of 0 isn't plain r²SCAN's, whose self-interaction tends to spread a carrier. The trapped hole's energy is taken from its orbital, as calculated in the same structure without that carrier.", "At a charge of −1, it has 4 S at 2.55 to 2.59 Å, where Cd had 4 S at 2.55 Å. At a charge of 0, with one unpaired electron and 74% of the atoms' spin on two S and one Ag, it has 4 S at 2.51 to 2.56 Å, where Cd had 4 S at 2.55 Å. At a charge of +1, it has 4 S at 2.43 to 2.85 Å, where Cd had 4 S at 2.55 Å, and lies 0.9 Å off the site, and 2 S atoms have moved 1.0 to 1.1 Å off their sites, and two S have formed a bond of 2.10 Å. At a charge of +2, with one unpaired electron and 75% of the atoms' spin on two S, it has 4 S at 2.44 to 2.69 Å, where Cd had 4 S at 2.55 Å, and lies 0.6 Å off the site, and 2 S atoms have moved 1.2 Å off their sites, and two S have formed a bond of 1.98 Å.", "The defect's own relaxation in DD-RSH-CAM gained 0.06 eV at +3, 0.10 eV at +2, 0.02 eV at +1, 0.01 eV at 0 and 0.01 eV at −1. With self-interaction taken out, the study in r²SCAN traps a hole 0.91 eV from the valence-band top, at a charge of 0. Methods can differ by half an eV or more on such a carrier, even on one structure.", "At a charge of 0 the defect can capture an electron from the conduction-band bottom, which frees 1.90 eV. The atoms then move, by 2.5 amu^½ Å in mass-weighted distance, and give 0.28 eV to phonons, so the emission peaks at 1.62 eV. Of that relaxation, 0.12 eV is the correction for the cell's size, mostly for the ions' polarisation beyond it. The motion and its forces are only those within the cell. By the forces that set off that motion, the phonons' mean energy is 28 meV, and so the Huang–Rhys factor is 10. That makes the band 0.21 eV wide at half its height in the cold, and 0.30 eV at 300 K. The two states' parabolas cross 2.3 eV up, which is the classical barrier to capture without light. Any error in DD-RSH-CAM's gap passes into these energies. Stiff modes rule the phonons' mean energy, so the Huang–Rhys factor is a lower bound. This isn't the light of a transition within Ag's own d or f shells, which wasn't calculated. This hybrid's light, as it's calculated here, wasn't checked against measurement.", "Where Ag has a partly filled d or f shell, its levels are less sure, since its starting structures and spins come from semilocal functionals, and a hybrid too can misplace such a shell. That near the valence-band top, and at so high a charge, (+2/+1) may not lie in the gap at all, given the error of the correction for the cell's size.", "No starting structure put a second hole into the first one's distortion, so a state with two may lie lower than any here, which would deepen its level or add one.", "The charge 0 is stable by only 0.09 eV, which is within this method's error, so it may not be stable at all.", "The search can miss holes that are trapped on separate anions, and the hybrid was given a further start for them only where its notes say so, on one choice of atoms. So a state with several holes may lie lower than any here, by some tenths of an eV or more, which would move or add levels on the valence band's side."]}, "run_times": ["HSE06 single point, with a search for lower states, in our DFT code, 2 runs (54 atoms): 139 to 259 s each on 8 vCPUs (AMD EPYC, Intel Xeon).", "HSE06 relaxation, with a search for lower states, in our DFT code, 8 runs (54 atoms): 117 to 2,092 s each on 8 vCPUs (Intel Xeon).", "HSE06 band edges of the host in our DFT code (2 atoms): 27 s on 16 vCPUs (Intel Xeon).", "DD-RSH-CAM single point, with a search for lower states, in our DFT code, 2 runs (54 atoms): 204 to 482 s each on 8 vCPUs (Intel Xeon).", "DD-RSH-CAM relaxation, with a search for lower states, in our DFT code, 8 runs (54 atoms): 222 to 5,152 s each on 8 vCPUs (AMD EPYC, Intel Xeon).", "DD-RSH-CAM band edges of the host in our DFT code (2 atoms): 34 s on 16 vCPUs (Intel Xeon).", "HSE06 single point of a reference in our DFT code, 2 runs (1 to 2 atoms): 9 to 24 s each on 8 vCPUs (AMD EPYC).", "r²SCAN single point, with a search for lower states, in our DFT code, 3 runs (54 atoms): 61 to 159 s each on 8 vCPUs (Intel Xeon).", "r²SCAN single point of a reference in our DFT code, 2 runs (1 to 2 atoms): 5 to 12 s each on 8 vCPUs (AMD EPYC, Intel Xeon)."]}